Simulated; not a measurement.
{"step": "Al(N(CH3)2)2(EtCp)* → Al(N(CH3)2)(EtCp)* + N(CH3)2*", "abbreviations": {"EtCp": "ethylcyclopentadienyl, C7H9"}, "face": "RuAl(110)", "about": "Part of a network of reactions for the thermal atomic layer deposition of RuAl on itself. The slab was cut from the crystal at rev-vdW-DF2's lattice (a = 2.993 Å), and is 6.3 Å thick, with its lowest 50% of atoms held and Al and Ru outermost. In rev-vdW-DF2 its surface energy is 42% above that of the lowest face that was tried, (100), at chemical potentials midway between those of the film's equilibria with its two neighbouring solids. In rev-vdW-DF2's tests of this slab with Cl, CO and an adatom, a finer k-mesh than the energies' moved an energy of adsorption by up to 0.007 eV (0.4%), a wider cell (where the site was the same) by 0.01 eV (0.6%), and more held layers by 0.05 eV (2.7%), where the percentages are of those energies' mean size. The clean slab has no moment in rev-vdW-DF2, but r²SCAN+rVV10 has a magnetic state that is 1 meV an atom lower, which isn't used.", "method": "Plane-wave PAW DFT in our DFT code. rev-vdW-DF2 made the structures and vibrations, from starts that learned potentials proposed, and r²SCAN+rVV10, optB88-vdW and RPBE are single points on those structures. optB88-vdW is close kin to rev-vdW-DF2, so their agreement shows little, and RPBE has no dispersion, so it binds large fragments too weakly. A star marks what is adsorbed. Each fragment is alone in its cell on a clean face, where a film that grows is crowded and rough. Energies are electronic, with no zero-point energy unless they say so. The slab is Al56Ru56, with its lowest 56 atoms held, in a cell of 1.77 nm² by 25 Å, with a dipole correction. Its k-mesh is 2×2 shifted for structures and 3×3 shifted for energies, which are extrapolated from a Gaussian smearing of 0.2 eV. Each energy had a search for lower electronic states. rev-vdW-DF2's also tested for a magnet, and the other methods have spin only where it found one. Wavenumbers are with the slab held still, so by the reduced mass the stretch of a bond to one of its atoms is too low, by up to about half where that atom is much the lighter. Reactants and products are each at their lowest found, and apart, from runs that aren't among those timed here. Free molecules and solids were relaxed in rev-vdW-DF2 too, in cells and meshes of their own, and each method has one cutoff for them and the slab. Atoms count as bonded within 1.22 times the sum of their covalent radii plus 0.1 Å, and hollows of different stacking aren't told apart.", "search": "The learned potential PET-MAD began 18 scans and 40 guesses with the bonds half made, and refined the lowest, which it also tried at 24 other places. Another learned potential climbed from 32 copies of the lowest tops. DFT tried 2 of the lowest paths, and a lower one may exist. Moves between sites and conformers are taken to be faster than the step. One calculator jumped between all these structures, which is the likely cause of any warning on its trajectory's energy.", "known_errors": ["Against 15 barriers of small molecules on Ru, Rh, Ir and NiAl, derived from measurements (three are those of functionals that match molecular beams, one of them RPBE), the mean absolute error was 0.41 eV (46% of the mean size) in rev-vdW-DF2, 0.50 (55%) in r²SCAN+rVV10, 0.35 (39%) in optB88-vdW and 0.16 (18%) in RPBE. On average rev-vdW-DF2 put the 7 from the gas 0.56 eV (77%) too low, the 5 splittings on the surface 0.29 eV (31%) too low and the 3 recombinations 0.28 eV (22%) too high. In rev-vdW-DF2, 29 differences between them of over 0.2 eV (0.87 on average) were 58% off, and 86% had the right sign. So rev-vdW-DF2 missed our pass mark (0.2 eV and 25%, with differences under 50% off and 85% right in sign). RPBE met it. Trends between faces are barely tested. No measured case had a halogen, a precursor or a large ligand, or was on Mo or a silicide.", "In all 26 whole reactions that were checked against tabulated enthalpies (of metal halides, carbonyls and RuO₄), all four methods put the way from the gaseous precursor to the film too far uphill, by a mean 1.6 to 1.9 eV a molecule (47% to 57% of the mean size). Their spread doesn't show this error, and how it's shared among the steps is unknown.", "A random 162 steps were searched again on PET-MAD alone, about three times as hard and from another seed. In rev-vdW-DF2 its top was over 0.1 eV lower (about 14% of a typical barrier) in 24, and that much higher in 11. Only 10 of the lower ones were converged saddles that lead to the products, and those were at most 0.5 eV lower.", "As a test of the program alone, VASP made r²SCAN+rVV10 single points on the same structures for 1099 steps of smaller fragments without spin. Its barriers differed from our DFT code's by a mean 0.004 eV (0.6% of their mean size), and by at most 0.03."], "outcome": "The top is a saddle that was converged on DFT's forces, with a negative curvature along its mode. DFT relaxations from its two sides gave the structures before and after it. Those could stop at 0.05 eV/Å, so either may be a shelf and no true minimum.", "top_above_the_reactants_eV": {"r²SCAN+rVV10": 1.35, "optB88-vdW": 1.27}, "top_above_the_free_molecule_eV": {"r²SCAN+rVV10": -3.23, "optB88-vdW": -2.75, "RPBE": 0.13, "signs": "differ, but only by RPBE's"}, "reaction_energy_eV": {"rev-vdW-DF2": 0.54, "r²SCAN+rVV10": 0.65, "optB88-vdW": 0.6, "RPBE": 0.47, "range": "0.18 eV, 32% of their mean size (0.11 eV without RPBE)", "signs": "agree"}, "rates": {"about": "By transition-state theory, at kT/h over the highest in free energy of the top and the two sides, with no tunnelling, diffusion or count of equivalent paths. Where two fragments meet, a constant is per site, and is to be multiplied by both coverages. The adsorbate's atoms vibrate harmonically on a rigid slab, with imaginary modes and those under 50 cm⁻¹ raised to that, which understates the entropy of what is loosely bound.", "°C": [200, 300, 400], "forward": {"rev-vdW-DF2_zero_point_change_to_the_top_eV": -0.09, "rev-vdW-DF2_prefactor_over_the_top_at_300_°C_per_s": "3.0e+13", "log10_rate_constant_per_s": {"rev-vdW-DF2": [1.2, 3.4, 5.0], "r²SCAN+rVV10": [-0.1, 2.4, 4.1], "optB88-vdW": [0.8, 3.1, 4.7], "RPBE": [1.2, 3.4, 5.0], "range": [1.3, 1.0, 0.9], "range_without_RPBE": [1.3, 1.0, 0.9]}}, "backward": {"rev-vdW-DF2_zero_point_change_to_the_top_eV": -0.02, "rev-vdW-DF2_prefactor_over_the_top_at_300_°C_per_s": "5.6e+12", "log10_rate_constant_per_s": {"rev-vdW-DF2": [5.5, 6.8, 7.7], "r²SCAN+rVV10": [5.5, 6.8, 7.7], "optB88-vdW": [5.8, 7.0, 7.9], "RPBE": [4.8, 6.2, 7.2], "range": [1.0, 0.8, 0.7], "range_without_RPBE": [0.3, 0.2, 0.2]}}, "from_the_gas": {"about": "Of an ideal gas that is trapped at every collision, and then either leaves or takes this step, on 15 sites a nm².", "collisions_per_site_and_s_at_10_Pa": [5600.0, 5100.0, 4700.0], "log10_chance_per_collision": {"rev-vdW-DF2": [0.0, 0.0, 0.0], "r²SCAN+rVV10": [0.0, 0.0, 0.0], "optB88-vdW": [0.0, 0.0, 0.0], "RPBE": [-10.0, -9.8, -9.7], "range": [10.0, 9.8, 9.7], "range_without_RPBE": [0.0, 0.0, 0.0]}}}, "in_rev-vdW-DF2": {"apart": {"Al(N(CH3)2)2(EtCp)*": "Al to 1 Al and 2 Ru; C to 1 Ru (×4); N to 1 Ru (×2)", "Al(N(CH3)2)(EtCp)*": "Al to 1 Al and 2 Ru; C to 1 Ru (×4); N to 1 Ru", "N(CH3)2*": "H to 1 Ru; N to 1 Al and 1 Ru"}, "along_the_path": {"before": {"eV_against_the_top_on_the_structures_mesh": -1.23, "parting_Al1–N31_Å": 1.9, "bonded": "Al to 1 Al and 2 Ru; C to 1 Ru (×4); N to 1 Ru (×2)"}, "top": {"eV_against_the_top_on_the_structures_mesh": 0.0, "parting_Al1–N31_Å": 2.56, "bonded": "Al to 1 Al and 2 Ru; C to 1 Ru (×4); N to 1 Ru; N to 1 Al and 1 Ru"}, "after": {"eV_against_the_top_on_the_structures_mesh": -0.47, "parting_Al1–N31_Å": 3.32, "bonded": "Al to 1 Al and 2 Ru; C to 1 Ru (×4); N to 1 Ru; N to 1 Al and 1 Ru; H to 1 Ru"}}, "at_the_top": {"bonds_to_the_slab_Å": {"Al1–Ru(s)": [2.45, 2.56], "Al1–Al(s)": [2.62], "C9–Ru(s)": [2.21], "C10–Ru(s)": [2.26], "C12–Ru(s)": [2.27], "C16–Ru(s)": [2.26], "N22–Ru(s)": [2.33], "N31–Ru(s)": [2.23], "N31–Al(s)": [2.42]}, "own_bonds_Å": {"C2–C6": 1.52, "C6–C9": 1.52, "C9–C10": 1.49, "C10–C12": 1.43, "Al1–C14": 2.06, "C12–C14": 1.54, "C9–C16": 1.45, "C14–C16": 1.53, "Al1–N22": 1.9, "C18–N22": 1.48, "N22–C23": 1.47, "C27–N31": 1.47, "N31–C32": 1.47}, "bader_charge_e": -0.46, "bader_charges_e": {"Al1": 1.99, "C2": 0.01, "C6": 0.06, "C9": -0.12, "C10": -0.17, "C12": -0.14, "C14": -0.62, "C16": -0.16, "C18": 0.31, "N22": -1.28, "C23": 0.32, "C27": 0.3, "N31": -1.19, "C32": 0.31}, "work_function_eV": {"clean": 4.91, "with_it": 3.9}, "d_band_centre_of_the_bonded_atoms_when_clean_eV": -0.83, "largest_move_of_a_slab_atom_Å": 0.23, "wavenumbers_cm-1": "290i 81 83 90 99 125 128 135 148 159 179 197 203 206 220 232 236 246 257 263 270 286 297 311 332 342 381 398 413 440 493 543 563 576 649 725 745 767 810 859 880 883 906 923 948 955 1001 1008 1010 1014 1034 1052 1060 1072 1090 1101 1105 1105 1121 1140 1160 1181 1203 1234 1251 1291 1300 1313 1344 1346 1364 1379 1381 1392 1400 1407 1408 1420 1421 1426 1428 1435 1446 1449 2615 2709 2780 2826 2847 2859 2866 2870 2896 2915 2922 2926 2931 2943 2960 3011 3022 3023 3049 3082 3093", "structure_Å": "Al1 0.00 0.00 1.96; C2 2.86 -6.19 2.96; H3 2.83 -6.72 1.97; H4 3.85 -5.72 3.06; H5 2.76 -6.98 3.72; C6 1.71 -5.19 3.07; H7 0.75 -5.70 2.92; H8 1.71 -4.82 4.12; C9 1.75 -3.94 2.20; C10 2.97 -3.09 2.17; H11 3.91 -3.46 2.59; C12 2.61 -1.71 2.27; H13 3.29 -1.02 2.77; C14 1.10 -1.63 2.60; H15 1.04 -1.57 3.71; C16 0.62 -3.03 2.21; H17 -0.32 -3.37 2.64; C18 2.12 1.59 3.14; H19 2.70 0.73 2.82; H20 2.70 2.50 2.92; H21 1.97 1.53 4.24; N22 0.82 1.65 2.44; C23 0.13 2.84 2.96; H24 -0.81 3.03 2.45; H25 0.77 3.73 2.82; H26 -0.06 2.73 4.05; C27 -2.74 1.13 2.92; H28 -2.57 2.07 2.36; H29 -2.06 1.12 3.80; H30 -3.77 1.17 3.30; N31 -2.56 -0.03 2.03; C32 -3.13 -1.20 2.71; H33 -2.50 -1.56 3.55; H34 -4.14 -0.98 3.11; H35 -3.22 -2.07 2.01; Al(s) 1.00 -1.23 -0.13; Ru(s) 1.02 1.47 0.13; Ru(s) -1.53 -0.37 0.08; Ru(s) 0.98 -3.85 0.13; Ru(s) 3.39 -2.10 0.18; Al(s) -3.92 0.52 0.11"}}, "notes": ["Whatever has over nine atoms other than H is in a wider cell than the rest. Each energy is taken against its own cell's clean slab.", "No barrier was sought between the gas and its adsorbed state."], "doubts": ["Some of these results are doubtful; see the notes after them."], "notes_on_the_results": {"doubts": ["Al(N(CH3)2)2(EtCp)* has a ring that lies on the slab, and holds its Al by only one carbon, so it's well on the way to splitting.", "Al(N(CH3)2)(EtCp)* has a ring that lies on the slab, and holds its Al by only one carbon, so it's well on the way to splitting."]}, "run_times": ["a search for a fragment's poses with the learned potential PET-MAD (147 atoms): 1,371 s on 16 vCPUs (AMD EPYC).", "a search for a step's saddles with the learned potential PET-MAD (147 atoms): 1,080 s on 16 vCPUs (Intel Xeon).", "rev-vdW-DF2 search for a saddle and its ends in our DFT code, with the learned potential PET-MAD choosing the steps (147 atoms): 10,884 s on 16 vCPUs (Intel Xeon).", "rev-vdW-DF2 relaxation of a slab in our DFT code (112 atoms): 59 s on 16 vCPUs (Intel Xeon).", "rev-vdW-DF2 single point on a slab in our DFT code, with a search for lower electronic states, 3 runs (112 to 147 atoms): 43 to 1,091 s each on 16 vCPUs (AMD EPYC, Intel Xeon).", "r²SCAN+rVV10 single point on a slab in our DFT code, with a search for lower electronic states, 2 runs (112 to 147 atoms): 177 to 629 s each on 16 vCPUs (AMD EPYC, Intel Xeon).", "optB88-vdW single point on a slab in our DFT code, with a search for lower electronic states, 2 runs (112 to 147 atoms): 87 to 302 s each on 16 vCPUs (AMD EPYC, Intel Xeon).", "RPBE single point on a slab in our DFT code, with a search for lower electronic states, 2 runs (112 to 147 atoms): 65 to 69 s each on 16 vCPUs (AMD EPYC).", "searches for saddles and their ends with a learned potential, and not DFT (147 atoms): 12 s on one shared H100.", "rev-vdW-DF2 force constants of an adsorbate by finite differences in our DFT code, 6 runs (147 atoms): 735 to 2,064 s each on 16 vCPUs (AMD EPYC, Intel Xeon)."]}